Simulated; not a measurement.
{"formula": "Rb3PaSb3Se8", "space_group": "R-3m", "property": "magnetic ground state among collinear orders", "method": {"name": "r²SCAN+rVV10", "program": "dft", "known_error": "On compounds of Ce, Yb and the actinides in our tests, it told rightly whether a magnet has a net moment or is an antiferromagnet in 29 of 41, and gave moments to 30 of 43 that have no magnetic order. Its competing phases and elements may have used any of our builds. Put on one zero, their energies agreed within 0.13 meV per atom in nine of ten, but about one magnetic run in fifty ended in another state."}, "notes": ["The moments are spins alone, and a site's is that within a sphere whose radius is about 0.4 of its atom's shortest bond.", "The values with spin–orbit coupling rest on a further run, with no atom moved and the spins started along c. All the others leave it out.", "Few compounds of Pa have been made, so a missing competing phase is likelier than usual.", "A partly filled 5f shell has several states in r²SCAN, and a calculation can end in one that is up to 0.1 eV per atom above the lowest, with another gap and another ranking of the magnetic orders.", "The moments on protactinium are the spins alone, without the orbital moment, which opposes the spin and is usually as large or larger. The real moments on protactinium, and their order, may be quite different, or they may vanish.", "r²SCAN puts the filled 5f levels of protactinium too high and the empty ones too low, so the real gap may be much wider than r²SCAN's.", "With spin–orbit coupling a gap in r²SCAN+rVV10 is usually too narrow, so it needn't be nearer the real one than the gap without."], "caution": "Some of these results are doubtful; see the notes after them.", "values": {"magnetic_order": "ferromagnetic", "kind_of_order_is_decided_in_this_method": false, "net_moment_μB_per_formula_unit": 1.0, "magnetisation_T": 0.024, "site_moments_μB": {"Pa": 0.97}, "with_spin_orbit": {"sizes_of_spin_moments_μB": {"Pa": 0.87}, "net_spin_moment_μB_per_formula_unit": 0.92}, "without_it_on_the_same_k_points": {"sizes_of_spin_moments_μB": {"Pa": 0.97}, "net_spin_moment_μB_per_formula_unit": 1.0}, "list_of_orders": [{"order": "spins opposed in 2/3 of the Pa–Pa pairs at 8.36 Å and 2/3 at 9.37 Å", "energy_meV_per_magnetic_atom": -238}, {"order": "spins opposed in 2/3 of the Pa–Pa pairs at 8.36 Å and 1/3 at 9.37 Å", "energy_meV_per_magnetic_atom": -0.8}, {"order": "spins opposed in none of the Pa–Pa pairs at 8.36 Å and all at 9.37 Å", "energy_meV_per_magnetic_atom": -0.2}, {"order": "parallel spins", "energy_meV_per_magnetic_atom": 0}]}, "structure": {"cell": {"a": 8.363, "c": 24.105}, "sites": [["Rb", "9d", 0.5, 0, 0.5], ["Pa", "3a", 0, 0, 0], ["Sb", "9e", 0.5, 0, 0], ["Se", "6c", 0, 0, 0.2668], ["Se", "18h", 0.166, 0.834, 0.0653]], "relaxed_in": "r²SCAN+rVV10", "starting_structure": "a calculated one from the Alexandria database"}, "ground_state": {"method": "r²SCAN+rVV10", "program": "dft", "energy_above_hull_meV_per_atom": 51}, "notes_on_the_results": {"notes": ["By their coarse meshes of k-points, the list's energies can be several meV off.", "The magnetic order is undecided, since the lowest states are too close to rank with confidence. One of them has opposed spins and no net moment, and the values are for another.", "This is the lowest state found from five collinear starts. The list's distances and energies, per Pa, are from rougher runs with fewer k-points, on the structure relaxed from parallel spins. With the full k-points, and relaxed only where that promised a gain, the best other state lies 0.6 meV per Pa higher. The list leaves out the state without moments, which lies at +462.", "The rougher runs and the final ones disagree by far more than their k-points explain, so they probably reached different fillings of the orbitals. So the differences from parallel spins in the list aren't couplings of the spins, and the order is in doubt."]}}